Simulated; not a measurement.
{"formula": "Cs2PuBr4", "space_group": "I4/mmm", "property": "magnetic ground state among collinear orders", "method": {"name": "r²SCAN+rVV10", "program": "dft", "known_error": "On compounds of Ce, Yb and the actinides in our tests, it told rightly whether a magnet has a net moment or is an antiferromagnet in 29 of 41, and gave moments to 30 of 43 that have no magnetic order."}, "notes": ["The moments are spins alone, and a site's is that within a sphere whose radius is about 0.4 of its atom's shortest bond.", "The values with spin–orbit coupling rest on a further run, with no atom moved and the spins started along c. All the others leave it out. A small change in an actinide's spin doesn't show that the coupling matters little.", "The polarisation is averaged over about 0.1 eV.", "A partly filled 5f shell has several states in r²SCAN, and a calculation can end in one that is up to 0.1 eV per atom above the lowest, with another gap and another ranking of the magnetic orders. In our tests, r²SCAN's volumes for metals with moments on plutonium ran from 6% too small to 10% too large. In our tests, r²SCAN put plutonium's dihalides, Pu₂Cl₅ and Pu₂Br₅ 50 to 150 meV per atom below mixtures of the metal and the trihalide. That is doubtful, since a study of the phase diagram of Pu and PuCl₃ found no lower chloride (Los Alamos report LADC-5728).", "The moments on plutonium are the spins alone, without the orbital moment, which opposes the spin and is usually as large or larger. The real moments on plutonium, and their order, may be quite different, and in many such metals they vanish. With five 5f electrons plutonium's real moment is about 1 μB at most, and with six it is zero, so a larger spin here doesn't mean a larger real moment.", "Without a U, r²SCAN+rVV10 can turn an insulating oxide or halide with moments into a metal.", "r²SCAN+rVV10 can give a metal moments that are too large, or that the real one lacks, and can choose the wrong order."], "caution": "Some of these results are doubtful; see the notes after them.", "values": {"magnetic_order": "ferromagnetic", "kind_of_order_is_decided_in_this_method": false, "net_moment_μB_per_formula_unit": 6.0, "magnetisation_T": 0.23, "site_moments_μB": {"Pu": 5.42}, "spin_polarisation_at_fermi_level_percent": 100, "whole_band_gap_of_the_insulating_spin_eV": 4.94, "with_spin_orbit": {"sizes_of_spin_moments_μB": {"Pu": 5.24}, "net_spin_moment_μB_per_formula_unit": 5.88}, "without_it_on_the_same_k_points": {"sizes_of_spin_moments_μB": {"Pu": 5.42}, "net_spin_moment_μB_per_formula_unit": 6.0}, "list_of_orders": [{"order": "parallel spins", "energy_meV_per_magnetic_atom": 0}, {"order": "spins opposed in none of the Pu–Pu pairs at 5.81 Å and all at 9.83 Å", "energy_meV_per_magnetic_atom": 0.1}, {"order": "spins opposed in 1/4 of the Pu–Pu pairs at 5.81 Å and 1/4 at 9.83 Å", "energy_meV_per_magnetic_atom": 19.3}, {"order": "spins opposed in half of the Pu–Pu pairs at 5.81 Å and half at 9.83 Å", "energy_meV_per_magnetic_atom": 33}, {"order": "spins opposed in all of the Pu–Pu pairs at 5.81 Å and half at 9.83 Å", "energy_meV_per_magnetic_atom": 57}]}, "structure": {"cell": {"a": 5.81, "c": 17.871}, "sites": [["Cs", "4e", 0, 0, 0.363], ["Pu", "2a", 0, 0, 0], ["Br", "4c", 0, 0.5, 0], ["Br", "4e", 0, 0, 0.1657]], "relaxed_in": "r²SCAN+rVV10", "starting_structure": "a calculated one from the Alexandria database"}, "ground_state": {"method": "r²SCAN+rVV10", "program": "dft", "energy_above_hull_meV_per_atom": 40}, "notes_on_the_results": {"notes": ["By their coarse meshes of k-points, the list's energies can be several meV off.", "The magnetic order is undecided, since the lowest states are too close to rank with confidence. One of them has opposed spins and no net moment, and the values are for another. The pairs that Br bridges at over 140° are Pu–Br–Pu at 5.81 Å (180°).", "This is the lowest state found from five collinear starts. The list's distances and energies, per Pu, are from rougher runs with fewer k-points, on the structure relaxed from parallel spins. With the full k-points, and relaxed only where that promised a gain, the best other state lies 0.1 meV per Pu higher.", "It is a half-metal, with its gap in the minority spin. DFT can miss strong correlation in the 5f bands of plutonium, so the real states at the Fermi level may be quite different.", "Spin–orbit coupling takes the ground state's density of states at the Fermi level from 0.07 to 0.47 per eV per atom."]}}